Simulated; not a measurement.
{"formula": "MnCuSb", "space_group": "F-43m", "property": "surface energy and work function", "of": {"face": "(3 1 1)", "terminations": ["Mn, with Sb at 0.92 Å beneath it as cut", "Cu, with Sb at 0.46 Å beneath it as cut"]}, "method": {"name": "r²SCAN on a slab", "program": "dft", "known_error": "In our r²SCAN tests on four faces of Fe and Ni, work functions were 0.25 to 1.0 eV too low, and Fe's mean surface energy matched measurement; other magnets' are untested."}, "notes": ["The slab was started in the crystal's magnetic order, and no other was tried at the face.", "The surface stress is rough: in our test on one face of a metal, it went from 0.8 to 1.9 N/m with the mesh and the thickness.", "The moments are sizes, for each element's outermost atoms, however deep those lie. Each is within a sphere whose radius is about 0.4 of its atom's shortest bond, so a change in that bond at the face changes the value by that alone.", "The cut breaks 16.3 Mn–Sb (3.04 Å), 9.8 Cu–Sb (2.64 Å) and 9.8 Mn–Cu (2.64 Å) bonds per nm², for the two new faces together.", "The slab's two sides differ, so its energy and stress are their means, and any pair of numbers is in the order of the terminations.", "The slab is bare and stoichiometric. A learned potential (PET-OMat) chose its cut and starting positions, from which r²SCAN relaxed it, with its middle held. A reconstruction may have been missed, and no other thickness was tried.", "The values leave out spin–orbit coupling.", "The remaining notes are on the crystal's structure and ground state.", "r²SCAN can give a metal moments that are too large, or that the real one lacks, and can choose the wrong order.", "r²SCAN's large moments on Mn made several metals' volumes over 5% too large in our tests."], "caution": "Some of these results are doubtful; see the notes after them.", "structure": {"cell": {"a": 6.086}, "sites": [["Mn", "4a", 0, 0, 0], ["Cu", "4c", 0.25, 0.25, 0.25], ["Sb", "4b", 0.5, 0.5, 0.5]], "relaxed_in": "r²SCAN", "starting_structure": "a calculated one from the Materials Project", "slab": {"atoms": 36, "thickness_A": 11.0, "surface_cell": {"a": 7.45, "b": 8.61, "gamma": 106.8}}}, "values": {"mean_surface_energy_J_per_m2": 0.95, "work_function_eV": [4.16, 4.56], "mean_tensile_surface_stress_averaged_over_directions_N_per_m": 0.2, "outer_atoms_move_out_from_slab_middle_A": [{"Mn": -2.05}, {"Cu": -0.38}], "moment_within_spheres_of_topmost_atoms_μB": [{"Mn": 3.72}, {"Mn": 4.05}], "their_moment_within_spheres_in_the_crystal_μB": [{"Mn": 4.2}, {"Mn": 4.2}]}, "ground_state": {"method": "r²SCAN", "program": "dft", "energy_above_hull_meV_per_atom": 28, "magnetic_order": "antiferromagnetic"}, "notes_on_the_results": {"notes": ["Relaxing forms new Mn–Mn bonds of 2.70 Å.", "It moves Mn atoms by up to 2.4 Å, so the values are of a face that has rearranged, and may no longer end as it was cut."]}, "run_times": {"this_property": ["The learned potential PET-OMat, first guess at the structure, which DFT may not use (6 atoms): 10 s on 4 vCPUs (AMD EPYC).", "The learned potential PET-OMat, screening and relaxations of candidate slabs, 3 runs (at most 96 atoms): from 31 s (1 face) to 2.2 min (7 faces) on 16 vCPUs (AMD EPYC), summing to 3.2 min.", "r²SCAN relaxation in a fixed cell, 4 runs (spin-polarised, cell with vacuum): from 77 s (18 atoms, 54 k-points, 4 steps) to 7.4 min (36 atoms, 25 k-points, 4 steps) on 16 vCPUs (Intel Xeon), summing to 14 min.", "r²SCAN single point, 8 runs (spin-polarised): from 32 s (18 atoms, 117 k-points, cell with vacuum) to 2.8 min (18 atoms, 104 k-points, cell with vacuum) on 16 vCPUs, summing to 9.7 min.", "Together these used 7.2 vCPU-hours.", "These runs were for 4 cuts of its faces together."]}}